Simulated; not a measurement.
{"formula": "NiPt2F8", "space_group": "C2/m", "property": "band gap", "method": {"name": "HSE06, without phonons or spin–orbit coupling", "program": "dft", "known_error": "In our tests on 44 magnetic insulators of 3d metals, HSE06 missed the measured gap, mostly an edge of absorption, by 0.7 eV on average, and was usually too wide."}, "notes": ["Whether the gap is direct is judged in the zone of the magnetic cell, which is twice as large as the crystal's primitive cell and folds its bands.", "Excitations within a partly filled d shell can absorb light far below this gap.", "Spin–orbit coupling, which is left out, may change this gap.", "The remaining notes are on the crystal's structure and ground state.", "The magnetic orders were compared without spin–orbit coupling, which is strong on Pt, and can change which is lowest.", "r²SCAN+U can choose the wrong magnetic order, or give one to a crystal that really has none."], "caution": "The crystal's structure or ground state is in some doubt; see the notes after the results.", "values": {"band_gap_eV": 2.84, "gap_type": "indirect", "least_direct_gap_eV": 2.92, "band_gap_with_spin_orbit_eV": null, "sizes_of_the_largest_moments_within_atomic_spheres_μB": {"Ni": 1.75, "Pt": 0.51}}, "structure": {"cell": {"a": 8.979, "b": 6.615, "c": 4.713, "beta": 95.99}, "sites": [["Ni", "2a", 0, 0, 0], ["Pt", "4i", 0.374, 0, 0.7487], ["F", "4i", 0.1567, 0, 0.7387], ["F", "4i", 0.4033, 0, 0.2537], ["F", "8j", 0.1234, 0.2036, 0.242]], "relaxed_in": "r²SCAN+U (U = 2.4 eV on Ni)", "starting_structure": "a calculated one from the Alexandria database"}, "ground_state": {"method": "r²SCAN+U", "program": "dft", "energy_above_hull_meV_per_atom": 111, "band_gap_eV": 1.15, "band_gap_with_spin_orbit_eV": 1.06, "magnetic_order": "antiferromagnetic"}, "notes_on_the_results": {"notes": ["HSE06 with spin–orbit coupling isn't set up here for magnets. The change that the coupling makes in r²SCAN+U would leave a gap of 2.75 eV, but what it does to this partly filled shell there needn't hold in HSE06.", "The remaining notes are on the crystal's structure and ground state.", "Started from a learned potential's guess instead, DFT relaxes the crystal into another form, with space group C2/m and 13.61 Å³ per atom, which is 103 meV per atom lower, and which the energy above the hull doesn't count.", "In its magnetic order, a distortion strains the crystal by up to 0.3%, which is averaged out in the structure that is given."]}, "run_times": {"this_property": ["HSE06 single point with band energies (22 atoms, 32 k-points, bands at 5 k-points, spin-polarised): 63 s on 16 vCPUs (AMD EPYC)."]}}